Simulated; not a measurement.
{"formula": "CsRbMnCl4", "space_group": "P2_1/m", "property": "band gap", "method": {"name": "HSE06, without phonons or spin–orbit coupling", "program": "dft"}, "notes": ["Excitations within a partly filled d shell can absorb light far below this gap.", "The remaining notes are on the crystal's structure and ground state.", "r²SCAN+U+rVV10 can choose the wrong magnetic order, or give one to a crystal that really has none."], "caution": "The crystal's structure or ground state is in some doubt; see the notes after the results.", "structure": {"cell": {"a": 6.626, "b": 7.205, "c": 10.004, "beta": 112.37}, "sites": [["Cs", "2e", 0.1418, 0.25, 0.3992], ["Rb", "2e", 0.3106, 0.25, 0.977], ["Mn", "2e", 0.6716, 0.25, 0.7758], ["Cl", "2e", 0.8512, 0.25, 0.0328], ["Cl", "2e", 0.9157, 0.25, 0.6588], ["Cl", "4f", 0.5564, 0.489, 0.2798]], "relaxed_in": "r²SCAN+U+rVV10 (U = 1.7 eV on Mn)", "starting_structure": "a calculated one from the Alexandria database"}, "values": {"band_gap_eV": 5.29, "gap_type": "direct", "valence_top_at": "Γ", "conduction_bottom_at": "Γ", "least_direct_gap_eV": 5.29, "sizes_of_the_largest_moments_within_atomic_spheres_μB": {"Mn": 4.29}}, "ground_state": {"method": "r²SCAN+U+rVV10", "program": "dft", "energy_above_hull_meV_per_atom": 38, "band_gap_eV": 4.56, "magnetic_order": "antiferromagnetic", "kind_of_order_is_decided_in_this_method": false}, "notes_on_the_results": {"notes": ["The remaining notes are on the crystal's structure and ground state.", "The crystal's relaxation moved far from the starting structure.", "The magnetic order is undecided, since the lowest states are too close to rank with confidence.", "The gap depends on the order: in r²SCAN+U+rVV10 and on the same k-points, another state, with a net moment of 5.0 μB per formula unit, has a gap that is 0.16 eV narrower."], "on_the_method": {"known_error": "We have no test on such salts of divalent manganese, and in our tests on ten ionic halides without moments, to which it gave 4 to 6 eV, HSE06 was 1.1 to 2.6 eV narrower than the measured band gap."}}, "run_times": {"this_property": ["HSE06 single point with band energies (14 atoms, 12 k-points, bands at 7 k-points, spin-polarised): 73 s on 16 vCPUs (Intel Xeon)."]}}